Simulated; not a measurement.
{"material": "amorphous Ti₀.₇Si₀.₃O₂ on monolayer WS₂", "family": "amorphous insulators on monolayer channels", "design": {"channel": "WS2", "host": "Ti", "guest": "Si", "share": 0.3, "nitrogen": 0}, "what": "one periodic stack of amorphous Ti₀.₇Si₀.₃O₂ and monolayer WS₂, with two interfaces", "formula": "Ti28W12H8O84S24Si12", "method": "A stack is periodic, with one perfect trigonal prismatic sheet of 12 formula units between the two faces of a film of the insulator. The film was melted and quenched alone by the learned potential PET-MAD, with every mass set to 25 u, and four hydrogens on each face, which extra anions balance (two H₂O in an oxide). Restraints kept it within 21 Å, the anions apart, and each hydrogen on an anion near its face. That potential, with D3's dispersion, laid the sheet on the film and set the stack's height. Then r²SCAN+rVV10 relaxed its atoms for up to about eight steps at Γ, and r²SCAN at one other k-point lined up the sheet and the film's middle by the potentials at their atoms. The insulator's edges are medians over 6 cells of the glass alone, which PET-MAD quenched and r²SCAN relaxed. They are from PBE0 with 1/ε∞ of exact exchange, in one snapshot of PET-MAD's zero-point and 300 K vibrations. The sheet is cut from the 2H crystal, as r²SCAN+rVV10 relaxes that. Its edges are the free sheet's in HSE06, each moved as spin–orbit coupling moves r²SCAN's. The code is our DFT code, but for the crystal, the spin–orbit shifts and the glass's ε∞, which are VASP's.", "check_against_measurements": {"summary": "This method failed its check, against 20 barriers for holes by photoemission on MoS₂ and WS₂ of one or more layers. A change of insulator was 1.31 eV off (root mean square), where 0.5 was allowed and predicting no change gives 1.28. The values were 1.0 eV off, and the worst, one each of TiO₂ and ZnO, 2.5 eV. Three changes of channel on silica were 0.95 eV off, against 0.57. Six conduction edges by internal photoemission were from 0.4 eV too low to 1.4 eV too high. These figures are from before hydrogen was tethered to the anions in the melt. The channel's gap, which the barrier for electrons subtracts, is unchecked, as are the density, the permittivity and the bonds.", "properties": {}}, "caveats": ["The barriers rest on the dipoles of the film's faces, which the potential and the assumed amount of hydrogen set, and the standard errors leave that out. The potential feels no long-range field, and nothing keeps a film unpolarised. So a stack's barriers are for the film's middle, between faces whose own can differ by 2 eV. An insulator that is grown on a sheet may meet it quite differently, and its screening of the sheet's gap isn't included.", "A stack has a gap if r²SCAN gives it over 0.3 eV at its one k-point. The others are averaged in, and the mean is unsound if they are the majority.", "By our own rule, a cell is partly crystallised if its cations' strongest Bragg peak is over half a perfect crystal's. Glassy ones have 0.15 to 0.4 of it, and some lie between.", "The hybrid's gaps of these glasses can miss those of real films by about 2 eV either way. Silica's is 9.9 eV against a measured 8.9 (Afanas'ev and Stesmans, 2000).", "The quick quench leaves defects in some films, such as molecules of water, or silicon with under four anions."], "this_stack": {"electron_barrier_ev": 1.081, "hole_barrier_ev": 2.733, "r2scan_gap_at_one_k_point_ev": 1.957}, "mean_of_all_stacks": {"electron_barrier_ev": 0.587, "hole_barrier_ev": 3.224, "percent_with_a_gap": 100.0}, "partly_crystallised": false, "strongest_bragg_peak_of_the_cations": 0.222, "closest_pair_across_without_hydrogen": {"atoms": "S–O", "angstrom": 3.05}, "hydrogens_on_no_anion": 0, "oxygens_with_two_or_more_hydrogens": 1, "silicons_with_under_four_anions": 0, "quench_ps": 14.1, "structure_from_learned_potential": {"lattice_angstrom": [[10.97, 0.0, 0.0], [-5.485, 9.5, 0.0], [0.0, 0.0, 26.881]], "sites_fractional": [["W", 0.16, 0.6617, 0.0608], ["S", 0.8279, 0.3283, 0.0023], ["S", 0.8256, 0.3281, 0.1184], ["W", 0.3248, 0.9928, 0.0599], ["S", 0.9935, 0.6614, 0.0024], ["S", 0.9925, 0.6614, 0.1185], ["W", 0.1605, 0.1614, 0.0613], ["S", 0.8263, 0.8285, 0.0025], ["S", 0.8265, 0.8282, 0.1186], ["W", 0.3264, 0.4945, 0.0614], ["S", 0.995, 0.1624, 0.0037], ["S", 0.9931, 0.1616, 0.1192], ["W", 0.4927, 0.828, 0.0607], ["S", 0.1601, 0.4943, 0.0031], ["S", 0.1593, 0.4951, 0.1193], ["W", 0.4932, 0.3286, 0.06], ["S", 0.1592, 0.9955, 0.0023], ["S", 0.1601, 0.9943, 0.1188], ["W", 0.6599, 0.6615, 0.0606], ["S", 0.3258, 0.3282, 0.0028], ["S", 0.3283, 0.3282, 0.1191], ["W", 0.8272, 0.995, 0.0608], ["S", 0.4918, 0.6606, 0.0034], ["S", 0.4943, 0.6625, 0.119], ["W", 0.6606, 0.1616, 0.0599], ["S", 0.3266, 0.827, 0.0022], ["S", 0.3268, 0.8287, 0.1187], ["W", 0.8267, 0.4947, 0.0603], ["S", 0.4932, 0.1613, 0.0019], ["S", 0.4918, 0.1599, 0.1166], ["W", 0.9934, 0.8283, 0.0605], ["S", 0.66, 0.4953, 0.0021], ["S", 0.6599, 0.4945, 0.1182], ["W", 0.9934, 0.3282, 0.0611], ["S", 0.6606, 0.9943, 0.0024], ["S", 0.66, 0.9959, 0.1183], ["Ti", 0.6562, 0.2931, 0.6856], ["O", 0.9566, 0.9295, 0.7222], ["Si", 0.8612, 0.2913, 0.3295], ["O", 0.3083, 0.309, 0.5285], ["O", 0.7219, 0.9463, 0.7204], ["O", 0.6041, 0.4852, 0.5277], ["O", 0.071, 0.1619, 0.8075], ["O", 0.5008, 0.0026, 0.5478], ["O", 0.0249, 0.9545, 0.58], ["O", 0.6139, 0.7379, 0.6295], ["Ti", 0.7639, 0.8121, 0.5868], ["Ti", 0.5679, 0.356, 0.8067], ["Ti", 0.4972, 0.8294, 0.5209], ["O", 0.5898, 0.8935, 0.3918], ["Ti", 0.0688, 0.6968, 0.5103], ["O", 0.5837, 0.7746, 0.7942], ["Ti", 0.558, 0.5841, 0.4898], ["Ti", 0.027, 0.7552, 0.2946], ["Ti", 0.2314, 0.2381, 0.7713], ["Ti", 0.9011, 0.0536, 0.8381], ["O", 0.989, 0.2936, 0.2987], ["Si", 0.9533, 0.2973, 0.6744], ["Ti", 0.2337, 0.5609, 0.4564], ["O", 0.267, 0.3204, 0.3439], ["O", 0.1918, 0.8224, 0.2561], ["O", 0.6279, 0.7489, 0.5313], ["O", 0.2469, 0.1098, 0.4268], ["O", 0.7145, 0.4383, 0.6439], ["Ti", 0.474, 0.1362, 0.593], ["O", 0.5665, 0.4443, 0.2811], ["Ti", 0.7234, 0.4754, 0.5777], ["Ti", 0.6699, 0.7121, 0.8365], ["Si", 0.8487, 0.6934, 0.4368], ["Si", 0.9809, 0.5549, 0.3875], ["O", 0.798, 0.6713, 0.5869], ["O", 0.3886, 0.8183, 0.3195], ["O", 0.0913, 0.617, 0.4337], ["O", 0.897, 0.6615, 0.4903], ["O", 0.2689, 0.528, 0.2831], ["O", 0.841, 0.725, 0.2932], ["Ti", 0.9709, 0.3762, 0.548], ["O", 0.9472, 0.587, 0.2374], ["O", 0.2878, 0.0257, 0.5859], ["Ti", 0.1713, 0.3382, 0.2919], ["Ti", 0.5901, 0.2891, 0.2794], ["O", 0.5847, 0.6866, 0.8963], ["Si", 0.4461, 0.6576, 0.6202], ["O", 0.1827, 0.2279, 0.6139], ["Ti", 0.4395, 0.4039, 0.3727], ["Si", 0.1329, 0.9059, 0.6006], ["O", 0.3695, 0.8081, 0.4673], ["O", 0.8595, 0.9799, 0.6373], ["O", 0.3819, 0.4955, 0.6019], ["O", 0.1205, 0.8905, 0.6606], ["O", 0.0374, 0.2384, 0.533], ["O", 0.8479, 0.5794, 0.398], ["O", 0.1626, 0.3757, 0.4463], ["O", 0.8337, 0.2517, 0.5032], ["O", 0.9245, 0.3885, 0.3791], ["Si", 0.6332, 0.9309, 0.7707], ["Si", 0.1162, 0.9517, 0.7149], ["O", 0.5586, 0.7152, 0.2716], ["O", 0.6263, 0.2889, 0.2144], ["Ti", 0.4465, 0.1436, 0.416], ["O", 0.3761, 0.2736, 0.8118], ["Ti", 0.2257, 0.2604, 0.4701], ["O", 0.6251, 0.1356, 0.425], ["Ti", 0.6208, 0.1437, 0.5033], ["O", 0.4989, 0.949, 0.7617], ["O", 0.975, 0.1749, 0.7007], ["Si", 0.1032, 0.9699, 0.4497], ["Ti", 0.651, 0.6318, 0.2957], ["Ti", 0.3068, 0.9384, 0.3053], ["O", 0.1643, 0.8789, 0.7559], ["O", 0.1215, 0.5394, 0.5174], ["O", 0.2481, 0.6548, 0.7754], ["O", 0.4143, 0.4002, 0.4386], ["O", 0.1872, 0.247, 0.2386], ["O", 0.8453, 0.8681, 0.8424], ["O", 0.5324, 0.5929, 0.3522], ["O", 0.0827, 0.45, 0.6897], ["O", 0.1519, 0.8777, 0.4827], ["O", 0.4115, 0.7454, 0.5796], ["O", 0.3726, 0.6517, 0.6737], ["Ti", 0.4111, 0.6658, 0.3169], ["Ti", 0.0045, 0.1148, 0.5896], ["O", 0.747, 0.1299, 0.3428], ["O", 0.2802, 0.4143, 0.7462], ["O", 0.1012, 0.7602, 0.5733], ["O", 0.6909, 0.6663, 0.4406], ["O", 0.049, 0.6352, 0.3357], ["O", 0.6376, 0.2704, 0.8452], ["O", 0.0537, 0.0739, 0.4761], ["Si", 0.3354, 0.3339, 0.589], ["O", 0.3967, 0.608, 0.4901], ["O", 0.6432, 0.2657, 0.5572], ["O", 0.9507, 0.2802, 0.6135], ["O", 0.3097, 0.8719, 0.8454], ["O", 0.4556, 0.2992, 0.6046], ["O", 0.5947, 0.3292, 0.7432], ["Ti", 0.8751, 0.0987, 0.4917], ["O", 0.7757, 0.3502, 0.2975], ["O", 0.8502, 0.0872, 0.4233], ["O", 0.326, 0.6351, 0.3888], ["Ti", 0.25, 0.5436, 0.7198], ["O", 0.8926, 0.484, 0.5611], ["O", 0.9641, 0.8531, 0.4192], ["O", 0.3639, 0.971, 0.3825], ["O", 0.1381, 0.9176, 0.3283], ["Si", 0.8752, 0.0031, 0.697], ["O", 0.6612, 0.9877, 0.4913], ["O", 0.5145, 0.2871, 0.3682], ["O", 0.8412, 0.9907, 0.5472], ["O", 0.533, 0.129, 0.6544], ["O", 0.4751, 0.1746, 0.4805], ["O", 0.8114, 0.2812, 0.6974], ["O", 0.6534, 0.5448, 0.8206], ["O", 0.2207, 0.122, 0.7216], ["O", 0.4332, 0.1142, 0.2828], ["O", 0.9082, 0.1258, 0.8991], ["Si", 0.7063, 0.0603, 0.398], ["Ti", 0.4042, 0.8285, 0.3998], ["Ti", 0.3107, 0.8615, 0.7851], ["O", 0.7488, 0.0502, 0.8088], ["H", 0.8888, 0.4942, 0.2525], ["H", 0.0265, 0.5874, 0.2219], ["H", 0.559, 0.2233, 0.1907], ["H", 0.253, 0.2148, 0.2344], ["H", 0.5791, 0.6215, 0.9213], ["H", 0.2428, 0.6176, 0.8082], ["H", 0.6538, 0.1946, 0.8378], ["H", 0.8254, 0.092, 0.9195]]}, "structure_after_r2scan": {"lattice_angstrom": [[10.97, 0.0, 0.0], [-5.485, 9.5, 0.0], [0.0, 0.0, 26.881]], "sites_fractional": [["W", 0.1891, 0.6754, 0.0631], ["S", 0.8562, 0.3422, 0.0046], ["S", 0.8545, 0.3421, 0.1216], ["W", 0.3539, 0.0071, 0.0625], ["S", 0.0222, 0.6755, 0.0046], ["S", 0.0222, 0.6758, 0.1209], ["W", 0.1886, 0.1751, 0.0636], ["S", 0.8549, 0.8421, 0.0046], ["S", 0.8556, 0.8421, 0.1217], ["W", 0.3546, 0.5082, 0.0641], ["S", 0.0231, 0.1762, 0.0054], ["S", 0.0216, 0.175, 0.1221], ["W", 0.5214, 0.842, 0.0632], ["S", 0.1889, 0.508, 0.0052], ["S", 0.1877, 0.5091, 0.1222], ["W", 0.5225, 0.3427, 0.0631], ["S", 0.1879, 0.0091, 0.0045], ["S", 0.1886, 0.0079, 0.1216], ["W", 0.689, 0.6754, 0.0634], ["S", 0.355, 0.3425, 0.0053], ["S", 0.3561, 0.3416, 0.122], ["W", 0.8557, 0.0087, 0.0633], ["S", 0.5206, 0.674, 0.0059], ["S", 0.5224, 0.6761, 0.122], ["W", 0.6894, 0.1754, 0.0627], ["S", 0.3551, 0.8411, 0.0043], ["S", 0.355, 0.8421, 0.1215], ["W", 0.855, 0.5086, 0.0629], ["S", 0.5219, 0.1754, 0.0045], ["S", 0.5209, 0.1732, 0.1199], ["W", 0.0218, 0.8425, 0.0629], ["S", 0.6885, 0.5091, 0.0045], ["S", 0.6893, 0.5092, 0.1216], ["W", 0.0218, 0.342, 0.0636], ["S", 0.6888, 0.0082, 0.0047], ["S", 0.6887, 0.0088, 0.1214], ["Ti", 0.6419, 0.2764, 0.6884], ["O", 0.9479, 0.9158, 0.7162], ["Si", 0.8549, 0.2869, 0.3284], ["O", 0.3092, 0.3208, 0.5244], ["O", 0.7179, 0.9407, 0.719], ["O", 0.6077, 0.4809, 0.5246], ["O", 0.0474, 0.1363, 0.8042], ["O", 0.4881, 0.9949, 0.5473], ["O", 0.0066, 0.9375, 0.5817], ["O", 0.6129, 0.7321, 0.6294], ["Ti", 0.7626, 0.8045, 0.5858], ["Ti", 0.5401, 0.3335, 0.8099], ["Ti", 0.4922, 0.8178, 0.5205], ["O", 0.5794, 0.8908, 0.3928], ["Ti", 0.09, 0.7154, 0.5037], ["O", 0.565, 0.7524, 0.7864], ["Ti", 0.557, 0.5767, 0.4878], ["Ti", 0.0219, 0.7541, 0.2936], ["Ti", 0.2083, 0.2215, 0.7682], ["Ti", 0.8817, 0.0272, 0.8378], ["O", 0.9873, 0.291, 0.3001], ["Si", 0.9469, 0.2889, 0.6743], ["Ti", 0.2303, 0.5606, 0.456], ["O", 0.2799, 0.3356, 0.342], ["O", 0.1848, 0.8276, 0.2545], ["O", 0.6235, 0.7409, 0.5316], ["O", 0.2475, 0.1179, 0.4205], ["O", 0.6939, 0.4246, 0.6487], ["Ti", 0.4622, 0.1268, 0.5921], ["O", 0.5687, 0.4578, 0.2978], ["Ti", 0.7065, 0.4596, 0.5815], ["Ti", 0.6447, 0.6934, 0.8332], ["Si", 0.8546, 0.6987, 0.4364], ["Si", 0.9779, 0.5542, 0.3844], ["O", 0.7879, 0.6575, 0.5874], ["O", 0.3793, 0.8173, 0.3201], ["O", 0.0932, 0.6206, 0.4291], ["O", 0.9119, 0.668, 0.4883], ["O", 0.263, 0.5322, 0.2818], ["O", 0.8431, 0.7419, 0.2948], ["Ti", 0.9642, 0.3741, 0.5481], ["O", 0.9287, 0.5873, 0.2356], ["O", 0.2752, 0.028, 0.5825], ["Ti", 0.1718, 0.3446, 0.291], ["Ti", 0.5804, 0.292, 0.2864], ["O", 0.554, 0.6838, 0.8904], ["Si", 0.4447, 0.6526, 0.6211], ["O", 0.1801, 0.2196, 0.6089], ["Ti", 0.4547, 0.4177, 0.3671], ["Si", 0.125, 0.899, 0.5987], ["O", 0.3486, 0.7954, 0.4689], ["O", 0.8486, 0.98, 0.6347], ["O", 0.3774, 0.4912, 0.6015], ["O", 0.1216, 0.8789, 0.6585], ["O", 0.0283, 0.2363, 0.5328], ["O", 0.8509, 0.5873, 0.3956], ["O", 0.1635, 0.3763, 0.4433], ["O", 0.8241, 0.2465, 0.5039], ["O", 0.9125, 0.3854, 0.3781], ["Si", 0.6203, 0.9143, 0.7677], ["Si", 0.1091, 0.941, 0.7119], ["O", 0.5519, 0.7169, 0.2715], ["O", 0.5809, 0.3213, 0.2205], ["Ti", 0.4464, 0.1458, 0.4149], ["O", 0.349, 0.2547, 0.8099], ["Ti", 0.2369, 0.2693, 0.4641], ["O", 0.6218, 0.1343, 0.4255], ["Ti", 0.6103, 0.1362, 0.5038], ["O", 0.4888, 0.9359, 0.7564], ["O", 0.9726, 0.1683, 0.7005], ["Si", 0.1059, 0.9808, 0.4457], ["Ti", 0.6546, 0.6508, 0.2999], ["Ti", 0.301, 0.9351, 0.3049], ["O", 0.1547, 0.8702, 0.7545], ["O", 0.111, 0.536, 0.5143], ["O", 0.237, 0.6464, 0.7758], ["O", 0.426, 0.4072, 0.4346], ["O", 0.192, 0.2603, 0.2371], ["O", 0.825, 0.8415, 0.8383], ["O", 0.5359, 0.6156, 0.3557], ["O", 0.073, 0.4439, 0.6899], ["O", 0.1626, 0.8946, 0.4779], ["O", 0.4102, 0.741, 0.5803], ["O", 0.3685, 0.6438, 0.6743], ["Ti", 0.4045, 0.6665, 0.3176], ["Ti", 0.9977, 0.1122, 0.5882], ["O", 0.7409, 0.1258, 0.3425], ["O", 0.2649, 0.403, 0.7454], ["O", 0.1043, 0.76, 0.5686], ["O", 0.6965, 0.6692, 0.4416], ["O", 0.0408, 0.6246, 0.3307], ["O", 0.5903, 0.2537, 0.8582], ["O", 0.062, 0.0863, 0.4739], ["Si", 0.3324, 0.3322, 0.5852], ["O", 0.3984, 0.6106, 0.488], ["O", 0.6328, 0.2547, 0.5575], ["O", 0.949, 0.271, 0.6136], ["O", 0.3165, 0.8796, 0.8421], ["O", 0.4566, 0.3014, 0.5994], ["O", 0.5811, 0.3003, 0.7484], ["Ti", 0.8725, 0.0994, 0.4912], ["O", 0.7683, 0.3405, 0.2937], ["O", 0.8436, 0.0832, 0.4231], ["O", 0.3197, 0.6345, 0.3882], ["Ti", 0.2412, 0.5367, 0.72], ["O", 0.8754, 0.4627, 0.5689], ["O", 0.9631, 0.8603, 0.4185], ["O", 0.3609, 0.9715, 0.3836], ["O", 0.1336, 0.9065, 0.3319], ["Si", 0.8692, 0.9965, 0.6946], ["O", 0.6513, 0.98, 0.4918], ["O", 0.5189, 0.2866, 0.3661], ["O", 0.8408, 0.9845, 0.5436], ["O", 0.5146, 0.1192, 0.6546], ["O", 0.4674, 0.1725, 0.4799], ["O", 0.8002, 0.2659, 0.6953], ["O", 0.6248, 0.5233, 0.8205], ["O", 0.2102, 0.112, 0.718], ["O", 0.4372, 0.1103, 0.2857], ["O", 0.8924, 0.09, 0.9006], ["Si", 0.6997, 0.0571, 0.3978], ["Ti", 0.3938, 0.8262, 0.4014], ["Ti", 0.3043, 0.8546, 0.7821], ["O", 0.7286, 0.0237, 0.8099], ["H", 0.8723, 0.4931, 0.2502], ["H", 0.0029, 0.5868, 0.2164], ["H", 0.5424, 0.245, 0.1965], ["H", 0.2695, 0.2904, 0.214], ["H", 0.532, 0.6203, 0.918], ["H", 0.2371, 0.6115, 0.8087], ["H", 0.5712, 0.1578, 0.8602], ["H", 0.8097, 0.0554, 0.9214]]}, "definitions": "The barrier for holes is the channel's valence edge less the insulator's, and that for electrons is the insulator's conduction edge less the channel's. By our own rule, the glass's valence edge passes over one filled level for every 20 anions, which in oxides usually puts it 0.2 to 0.7 eV under the highest, and with nitrogen can put it further. Its conduction edge passes over up to as many empty levels that are spread over fewer than ten atoms.", "run_times": ["r²SCAN and HSE06 on the channel in our DFT code, 2 runs (3 to 12 atoms): 22 to 28 s each on 16 vCPUs (AMD EPYC, Intel Xeon).", "melt, quench and vibrations of the glass with PET-MAD, 6 runs (108 atoms): 1,566 to 6,342 s each on 4 vCPUs (AMD EPYC, Intel Xeon).", "r²SCAN relaxation of the glass in our DFT code, 6 runs (108 atoms): 240 to 844 s each on 16 vCPUs (AMD EPYC, Intel Xeon).", "levels of the glass in our DFT code, once with HSE06 and twice with dielectric-dependent PBE0, 6 runs (108 atoms): 323 to 597 s each on 16 vCPUs (AMD EPYC, Intel Xeon).", "melt and quench of the film with PET-MAD, 16 runs (132 atoms): 2,001 to 2,601 s each on 4 vCPUs (AMD EPYC).", "relaxation of the sheet on the film with PET-MAD and D3, 16 runs (168 atoms): 428 to 1,498 s each on 4 vCPUs (AMD EPYC).", "r²SCAN+rVV10 relaxation of the stack in our DFT code, 16 runs (168 atoms): 64 to 154 s each on 16 vCPUs (AMD EPYC, Intel Xeon)."]}